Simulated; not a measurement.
{"formula": "Ba2PdH4", "space_group": "Pnma", "property": "dielectric response", "method": {"name": "r²SCAN perturbation theory, at 0 K", "program": "dft", "known_error": "In our tests against measurements, in r²SCAN, electronic permittivities over 5, in transition metals' compounds, were typically 16% too high (12 crystals), and static ones under 20 in those compounds were 13% off (10, mostly measured at room temperature)."}, "notes": ["The indices and the reflectance, at normal incidence, hold well below the gap and above the vibrations, and the polarisability is by Clausius and Mossotti's relation. A single permittivity is a mean over directions, and the single index and the reflectance follow from the mean electronic permittivity. The principal indices are listed lowest first, and the birefringence is their spread.", "Tensors have x along a and y in the plane of a and b, and a Born tensor is that of the atom at its site's listed position, with a row for each direction of the field. An element's sites are numbered in the structure's order.", "The listed frequencies are harmonic, at Γ and transverse, with each degenerate set given once. Stability away from Γ wasn't calculated.", "The remaining notes are on the crystal's structure and ground state.", "The gap in r²SCAN is typically 20 to 30% too narrow, by our tests."], "caution": "Some of these results are doubtful; see the notes after them.", "values": {"static_permittivity": 15.1, "electronic_permittivity": 6.58, "ionic_permittivity": 8.54, "refractive_index": 2.57, "principal_refractive_indices": [2.522, 2.56, 2.614], "birefringence": 0.092, "reflectance_below_the_gap": 0.193, "electronic_polarisability_Å3_per_formula_unit": 18.4, "static_permittivity_tensor": [[14.4, 0, 0], [0, 16.0, 0], [0, 0, 15.0]], "electronic_permittivity_tensor": [[6.56, 0, 0], [0, 6.83, 0], [0, 0, 6.36]], "born_charges_e": [{"site": "Ba1", "mean": 2.32, "tensor": [[2.29, 0, 0.12], [0, 2.47, 0], [-0.02, 0, 2.2]]}, {"site": "Ba2", "mean": 2.27, "tensor": [[2.33, 0, -0.11], [0, 2.16, 0], [0.06, 0, 2.32]]}, {"site": "Pd", "mean": -1.43, "tensor": [[-1.45, 0, 0.32], [0, -1.33, 0], [0.3, 0, -1.51]]}, {"site": "H1", "mean": -0.78, "tensor": [[-0.72, 0, -0.13], [0, -0.73, 0], [-0.13, 0, -0.89]]}, {"site": "H2", "mean": -0.79, "tensor": [[-0.91, 0, 0.01], [0, -0.77, 0], [-0.02, 0, -0.7]]}, {"site": "H3", "mean": -0.79, "tensor": [[-0.77, 0.06, 0.03], [0.1, -0.9, -0.18], [-0.02, -0.14, -0.71]]}], "infrared_active_frequencies_cm-1": [49, 63, 81, 81, 90, 94, 95, 96, 99, 106, 109, 119, 374, 409, 422, 452, 488, 494, 499, 501, 540, 544, 563, 603, 1210, 1214, 1246, 1252, 1254, 1321, 1332], "permittivity_that_each_adds": [0.05, 0.06, 0.3, 0.03, 0.97, 0.22, 1.03, 1.18, 0.65, 0.43, 0.15, 0.0, 0.05, 0.75, 0.83, 0.17, 0.1, 0.37, 0.22, 0.23, 0.12, 0.3, 0.09, 0.0, 0.02, 0.07, 0.09, 0.01, 0.05, 0.0, 0.0], "other_optical_frequencies_cm-1": [55, 56, 66, 66, 68, 69, 69, 74, 78, 82, 86, 86, 86, 95, 96, 97, 98, 106, 112, 113, 119, 375, 381, 393, 402, 434, 470, 480, 485, 486, 504, 509, 523, 524, 537, 538, 549, 553, 555, 567, 594, 1207, 1211, 1225, 1244, 1245, 1247, 1249, 1328, 1343], "highest_polar_longitudinal_frequency_cm-1": 1333}, "structure": {"cell": {"a": 8.052, "b": 5.775, "c": 10.183}, "sites": [["Ba", "4c", 0.0131, 0.25, 0.1668], ["Ba", "4c", 0.3539, 0.25, 0.9034], ["Pd", "4c", 0.259, 0.25, 0.5804], ["H", "4c", 0.1715, 0.25, 0.4196], ["H", "4c", 0.4764, 0.25, 0.6112], ["H", "8d", 0.1787, 0.5048, 0.6561]], "relaxed_in": "r²SCAN", "starting_structure": "a calculated one from the Materials Project"}, "ground_state": {"method": "r²SCAN", "program": "dft", "energy_above_hull_meV_per_atom": 0, "magnetic_order": "none"}, "notes_on_the_results": {"notes": ["The k-mesh may be coarse for the vibrations. It wasn't refined further, since a small error in their forces would change the static permittivity by under 4%.", "Of the 8.54 that the ions add to the mean permittivity, 1.18 comes from the vibration at 96 cm⁻¹ (kinetic energy 69% Pd and 31% Ba), 1.03 from that at 95 cm⁻¹ (69% Ba and 31% Pd) and 0.97 from that at 90 cm⁻¹ (59% Ba and 40% Pd). The lowest vibration that adds 0.1 or more is at 81 cm⁻¹ (74% Ba and 26% Pd), and adds 0.30. The polar vibrations' mean frequency, weighted by what each adds and taken over inverse squares, is 121 cm⁻¹.", "The lowest optical vibration's kinetic energy is 69% Ba and 30% Pd, and the highest one's 100% H.", "The structure's symmetry forbids piezoelectricity."]}, "run_times": {"this_property": ["r²SCAN DFPT Γ-point phonons, permittivity and Born charges with their ground state (28 atoms, 36 k-points, further k-points of its own for the field's response): 63 s on 16 vCPUs (AMD EPYC)."]}}